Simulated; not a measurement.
{"formula": "ScO2", "space_group": "C2/m", "property": "band gap", "method": {"name": "HSE06, without phonons or spin–orbit coupling, but for the values that name the coupling", "program": "dft"}, "notes": ["HSE06's band edges were sought on its k-mesh, at points where the ground state's bands lie at or near their edges, and where its own levels pointed to a narrower gap. So a place that symmetry doesn't fix is usually taken from those bands, and is only rough.", "Coordinates of k are in the reciprocal axes of the conventional cell."], "values": {"band_gap_eV": 5.31, "gap_type": "indirect", "valence_top_at": "zone-boundary point k = (1, 0, −0.5)", "conduction_bottom_at": "near k = (1.02, 0.22, −0.21)", "least_direct_gap_eV": 5.47, "least_direct_gap_at": "near k = (0.95, 0.14, 0.22)", "band_gap_with_spin_orbit_eV": 5.31}, "structure": {"cell": {"a": 6.569, "b": 3.368, "c": 5.746, "beta": 95.8}, "sites": [["Sc", "4i", 0.1784, 0, 0.2254], ["O", "4i", 0.1426, 0, 0.8536], ["O", "4i", 0.4012, 0, 0.5452]], "relaxed_in": "r²SCAN", "starting_structure": "a calculated one from the Open Quantum Materials Database"}, "ground_state": {"method": "r²SCAN", "program": "dft", "energy_above_hull_meV_per_atom": 77, "band_gap_eV": 3.93, "magnetic_order": "none"}, "notes_on_the_results": {"notes": ["Spin–orbit coupling doesn't change the gap in r²SCAN on this structure, and so is taken not to change HSE06's."], "on_the_method": {"known_error": "In our tests on crystals other than halides to which it gave 4 to 6 eV, HSE06 missed 14 measured band gaps by 0.4 eV on average, nearly always too narrow, and 28 edges of absorption by as much, either way."}}, "run_times": {"this_property": ["HSE06 single point with band energies (6 atoms, 100 k-points, bands at 8 k-points): 7 s on 16 vCPUs (AMD EPYC).", "r²SCAN+SOC single point with band energies (6 atoms, 160 k-points, with a search for the band edges over many further k-points): 5 s on 16 vCPUs (AMD EPYC).", "Together these used 3.2 vCPU-minutes.", "Of these, the runs added for a study of the band edges with spin–orbit coupling (methods run: r²SCAN+SOC) used 80 vCPU-seconds.", "A calculation may also rest on runs that weren't added for it."]}}